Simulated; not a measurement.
{"formula": "Zr2W2C3", "space_group": "C2/m", "property": "optical response and colour of a metal", "method": {"name": "r²SCAN", "program": "dft", "known_error": "In our tests on 21 metals, its reflectance near 633 nm missed the measured one by 4 percentage points in the median, but by 19 to 28 in copper, TiN and AuAl₂, and in an earlier test by 38 in VN."}, "notes": ["The spectrum is that of independent particles, without local fields or spin–orbit coupling. The free electrons' damping isn't calculated, but taken as 0.1 eV. The transitions between bands are smeared by 0.1 eV, and their lifetimes, which would smooth peaks and dips, are left out.", "A reflectance is a flat surface's at normal incidence, and the colour is that of its mirror reflection in daylight. They and ε are means over polarisations. The film is free-standing and has that mean ε, and the sunlight is AM1.5G. The sphere is far smaller than the wavelength, and a value for a range is a mean over photon energy.", "The lowest plasmon is taken as the first energy at which ε₁ rises through zero with an ε₂ under 2, or under 5 if that zero is sharp. The strongest peak of energy loss can lie far higher. Over 8 eV ε₁ often grazes zero, so the plasmon can be many eV wide, and another zero could have counted. Its energy hasn't been tested against measurement."], "structure": {"cell": {"a": 11.093, "b": 3.191, "c": 5.487, "beta": 108.83}, "sites": [["Zr", "4i", 0.3858, 0, 0.1626], ["W", "4i", 0.1485, 0, 0.3396], ["C", "2a", 0, 0, 0], ["C", "4i", 0.2476, 0, 0.749]], "relaxed_in": "r²SCAN", "starting_structure": "a calculated one from the Alexandria database"}, "values": {"unscreened_plasma_energy_of_free_electrons_eV": 4.27, "least_unscreened_plasma_energy_over_polarisations_eV": 3.82, "polarisation_of_plasmon_and_onset": "in the direction in which the crystal conducts best", "lowest_plasmon_eV": 21.86, "interband_onset_eV": null, "reflectance_percent": {"450 nm": 47, "550 nm": 50, "633 nm": 48, "650 nm": 49}, "permittivity_at_633_nm": {"ε1": 6.2, "ε2": 15}, "interband_ε2": {"0.5 eV": 51, "0.75 eV": 33, "1 eV": 26, "1.25 eV": 21, "1.5 eV": 18, "2 eV": 15, "3 eV": 16, "5 eV": 10}, "colour_CIELAB": {"L*": 75, "a*": -2, "b*": 2, "C*": 3}, "sunlight_absorbed_by_an_opaque_piece_percent": 47, "daylight_through_a_10_nm_film_percent": 26, "width_of_hyperbolic_range_eV": 0.0, "absorption_of_a_small_sphere_in_water_um2_per_um3": {"400 to 700 nm": 13, "700 to 1350 nm": 5.9}, "mean_interband_ε2_from_800_to_2500_nm": 28}, "ground_state": {"method": "r²SCAN", "program": "dft", "energy_above_hull_meV_per_atom": 37, "magnetic_order": "none"}, "notes_on_the_results": {"notes": ["The free electrons' plasma energy is 4.27 eV (4.7 at 48° from a, 4.2 along b and 3.8 at 30° from c). The plasmon is given for light polarised in the direction in which the crystal conducts best. That polarisation's ε₁ first rises through zero at 2.66 eV, but with an ε₂ of 12 that is too damped to count as a plasmon. The lowest zero that is sharp, or has little loss, is the plasmon at 21.86 eV.", "Up to 8 eV, the mean ε₂ of the transitions between bands has a local peak of 19 at 2.4 eV. For light polarised in the direction in which the crystal conducts best, the ε₂ of the transitions between bands is already over 1 at 0.3 eV, the lowest energy that is looked at, so no onset is given. A clear window, in which it stays under 1 just above the plasmon, is looked for only where the plasmon lies under 5 eV.", "At 633 nm, by axis, ε is −6.7 + 17i at 45° from a, 9.4 + 12i at 27° from c and 16 + 15i along b. Depending on the polarisation, the reflectance runs from 40 to 60%, a contrast of 20 points.", "The absorption of a small sphere of it in water has no strong, clear peak between 0.5 and 5 eV, but rises to 44 μm² per μm³ by 5 eV. The sphere's plasmon needs ε₁ near −3.5 and a small ε₂.", "From 4.26 eV to 6.74 eV, ε₁ is negative for one polarisation and positive for another, and that is the widest of several such stretches. But to count as hyperbolic it has to be larger in size than ε₂ in both, and no such range is 0.05 eV wide. Within that stretch it comes nearest at 5.76 eV, where ε is −1.8 + 9.5i along b and 2.8 + 9.8i at 29° from c."]}, "run_times": {"this_property": ["r²SCAN single point with independent-particle optics (7 atoms, 640 k-points, 83 bands, k·p interpolation between the k-points): 82 s on 4 vCPUs (AMD EPYC)."]}}